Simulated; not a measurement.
{"formula": "Y6CoNi", "space_group": "Pmc2_1", "property": "orbital make-up of the electronic states", "method": {"name": "r²SCAN, with Löwdin's projections of the states", "program": "our DFT code", "known_error": "In our tests on 61 crystals, our DFT code and VASP agreed within 0.05 eV on a centre and 1 point on a share nine times in ten, but another choice of orbitals often changes a share by 10 to 60% of itself, and typically moves a centre by 0.1 eV, or by 0.3 for an early metal's d and 0.7 for a metal's p."}, "notes": ["Our DFT code projects the states on free atoms' orbitals, made orthogonal by Löwdin's method, and our own script averages over energy, so counts and shares are approximate.", "The remaining notes are on the crystal's structure and ground state.", "r²SCAN puts the magnetic metals Cr, Fe and Co too low in energy beside many of their compounds, so one that has been made can seem unstable, most of all where that element is among its competing phases.", "r²SCAN can give a metal moments that are too large, or that the real one lacks, and can choose the wrong order."], "values": {"filled_shells": null, "shares_at_the_fermi_level_percent": null}, "structure": {"cell": {"a": 9.695, "b": 6.326, "c": 6.875}, "sites": [["Y", "2a", 0, 0.1078, 0], ["Y", "2b", 0.5, 0.3934, 0.0826], ["Y", "4c", 0.1785, 0.4314, 0.3735], ["Y", "4c", 0.3154, 0.0721, 0.716], ["Co", "2a", 0, 0.2935, 0.6583], ["Ni", "2b", 0.5, 0.191, 0.4308]], "relaxed_in": "r²SCAN", "starting_structure": "a calculated one from the Materials Project"}, "ground_state": {"method": "r²SCAN", "program": "our DFT code", "energy_above_hull_meV_per_atom": 17, "magnetic_order": "ferromagnetic"}, "notes_on_the_results": {"notes": ["A run for this analysis departs from the ground state's: a moment differs by 0.98 μB. So one of the two isn't converged, or they are in different states. For that reason its figures, which follow, don't count as the crystal's values. Filled states per atom, of the shells that this analysis covers, with their centre, and in brackets their mean energies around the 10% and the 90% mark: Y 4d, 2.1 electrons at −1.30 eV (−2.64 to −0.18); Co 3d, 8.0 electrons at −1.47 eV (−2.02 to −0.79); Ni 3d, 8.9 electrons at −2.05 eV (−2.41 to −1.51). Energies are from the Fermi level, and states are counted down to −12 eV, or −17 for Y 4d. A shell may have gaps between its marks, and a little weight in a distant band can pull either one far out. The d shell of Y is wide enough to take in part of its neighbours' states, so its count can be too high.", "A run for this analysis departs from the ground state's: a moment differs by 0.98 μB. So one of the two isn't converged, or they are in different states. For that reason its figures, which follow, don't count as the crystal's values. States at the Fermi level, per eV and per atom of each element: Y 4d 0.846, Co 3d 0.470 and Ni 3d 0.307. So the states there are 74% Y 4d, 7% Co 3d, 4% Ni 3d and 14% in other orbitals. The d shell of Y is wide enough to take in part of its neighbours' states, so its share can be too high. All the states, of both spins, per eV and atom: 0.855 at the Fermi level. Below it they average 1.183 over 0.3 eV and 1.109 over 1.5 eV, and above it 1.080 and 1.162. Within 1.5 eV of the Fermi level, and averaged over about 0.1 eV, that density is highest (1.87) at the lower end of that range. It is lowest (0.76) at −0.60 eV."]}, "run_times": {"this_property": ["Our DFT code, r²SCAN single point with density of states, 2 runs (16 atoms, 770-point k-mesh for the density of states, spin-polarised): 12 min (432 k-points) and 16 min (120 k-points) on 16 vCPUs (AMD EPYC)."]}}